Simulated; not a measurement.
{"formula": "GdCrSeO6", "space_group": "P-31c", "property": "electric field gradients and quadrupole couplings", "method": {"name": "r²SCAN+U (U = 1 eV on Cr)", "program": "dft", "known_error": "In our tests on 74 crystals, none a known magnet or with a U, 83 quadrupole couplings lay typically 10% from the measured ones, but small ones can be far off, and in four salts with nearly degenerate d orbitals Fe's Mössbauer splittings were mostly 1.6 to 3 times too large."}, "notes": ["The gradients are for atoms at rest. Vzz is the tensor's principal value of largest size. A coupling is the size of eQVzz/h, for the isotope's tabulated quadrupole moment Q (Stone, IAEA, INDC(NDS)-0833, 2021).", "Spin–orbit coupling is left out, which can move the gradients at and beside Gd. In our tests it moved some heavy elements' by next to nothing, and Bi's in Bi₂Se₃ by over half.", "The gradient at Gd is less sure than the known error says: in our tests on three metals, Gd's was 0.4 to 1.6 times the measured one.", "The gradients are those of the magnetic state, whose order, uneven filling of the orbitals or slight distortion can give a site a gradient or an asymmetry that the structure's symmetry forbids. Where it makes a site's atoms differ, the largest is given. An NQR line leaves out the hyperfine field of that order, which would split it.", "The remaining notes are on the crystal's structure and ground state.", "In our tests on oxides, the gap in r²SCAN with a U missed measured ones by 0.5 eV on average, and was about as often too wide as too narrow.", "r²SCAN+U can choose the wrong magnetic order, or give one to a crystal that really has none."], "structure": {"cell": {"a": 4.985, "c": 9.812}, "sites": [["Gd", "2b", 0, 0, 0], ["Cr", "2c", "1/3", "2/3", 0.25], ["Se", "2d", "2/3", "1/3", 0.25], ["O", "12i", 0.0248, 0.3813, 0.6453]], "relaxed_in": "r²SCAN+U (U = 1 eV on Cr)", "starting_structure": "a calculated one from the Open Quantum Materials Database"}, "values": {"sites": {"Gd": {"Vzz_1e21_V_per_m2": -12.2, "asymmetry": 0.0, "isotope": "155Gd", "quadrupole_coupling_size_MHz": 375, "highest_NQR_line_MHz": 187}, "Cr": {"Vzz_1e21_V_per_m2": 1.64, "asymmetry": 0.03, "isotope": "53Cr", "quadrupole_coupling_size_MHz": 5.95, "highest_NQR_line_MHz": 2.98}, "Se": {"Vzz_1e21_V_per_m2": 1.34, "asymmetry": 0.12}, "O": {"Vzz_1e21_V_per_m2": 13.6, "asymmetry": 0.48, "Vzz_axis": "towards a neighbouring Se", "isotope": "17O", "quadrupole_coupling_size_MHz": 8.42, "highest_NQR_line_MHz": 2.43}}}, "ground_state": {"method": "r²SCAN+U", "program": "dft", "energy_above_hull_meV_per_atom": 42, "magnetic_order": "antiferromagnetic"}, "notes_on_the_results": {"notes": ["By Löwdin's projections, O's p orbital along the axis of Vzz holds 1.43 electrons, and the two across it 1.78 each on average. These counts move charge from anions to cations, so they compare only between sites with like neighbours, and to about 0.03 electron. In our tests such counts followed large changes of a gradient, but not always those of about 10%."]}, "run_times": {"this_property": ["r²SCAN+U single point with electric field gradients (36 atoms, 128 k-points, spin-polarised): 2.0 min on 16 vCPUs (Intel Xeon).", "r²SCAN+U single point (36 atoms, 128 k-points, spin-polarised): 94 s on 16 vCPUs (AMD EPYC).", "Together these used 57 vCPU-minutes."]}}